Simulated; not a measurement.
{"formula": "LuCd3", "space_group": "Cmcm", "property": "orbital make-up of the electronic states", "method": {"name": "r²SCAN, with Löwdin's projections of the states", "program": "our DFT code", "known_error": "In our tests on 61 crystals, our DFT code and VASP agreed within 0.05 eV on a centre and 1 point on a share nine times in ten, but another choice of orbitals often changes a share by 10 to 60% of itself, and typically moves a centre by 0.1 eV, or by 0.3 for an early metal's d and 0.7 for a metal's p."}, "notes": ["Our DFT code projects the states on free atoms' orbitals, made orthogonal by Löwdin's method, and our own script averages over energy, so counts and shares are approximate.", "A shell's centre is the mean energy of the middle 80% of its filled states, over all its element's atoms, and its marks are the means around their 10% and 90% points. Its count includes its share of the bonds, so a formally empty shell has one too.", "In our tests against measurement (in arXiv:1505.05245 and arXiv:2007.11150), r²SCAN put the d states of Zn and Cd 1.6 to 3.2 eV too high.", "Energies are from the Fermi level, and states are counted down to −12 eV, or −17 for Lu 5d and Cd 4d. A shell may have gaps between its marks, so its centre is a mean and needn't be a level. Weight in a distant band can pull a mark far out, and the centre too.", "Densities of states are of both spins, and are converged to about 5%, except beside narrow peaks and in dips. Those at the Fermi level are averaged over about 0.1 eV, so beside a steep edge they take in its tail.", "The d shell of Lu is wide enough to take in part of the neighbours' states, so its weight in the filled states and at the Fermi level can be too high.", "r²SCAN puts Lu's filled 4f levels too high, so their centre is too shallow.", "These states are calculated without spin–orbit coupling, which would split Lu 4f."], "caution": "Some of these results are doubtful; see the notes after them.", "values": {"filled_shells": {"Lu 5d": {"electrons_per_atom": 2.9, "centre_eV": -1.88, "lower_mark_eV": -5.9, "upper_mark_eV": -0.3}, "Lu 4f": {"electrons_per_atom": 14.0, "centre_eV": -5.51, "lower_mark_eV": -5.6, "upper_mark_eV": -5.5}, "Cd 4d": {"electrons_per_atom": 10.0, "centre_eV": -9.19, "lower_mark_eV": -9.7, "upper_mark_eV": -8.7}}, "states_at_the_fermi_level_per_eV_per_atom": 0.38, "mean_states_per_eV_per_atom_in_ranges_from_the_fermi_level": {"−1.5 to 0 eV": 0.47, "−0.3 to 0 eV": 0.46, "0 to 0.3 eV": 0.37, "0 to 1.5 eV": 0.41}, "shares_at_the_fermi_level_percent": {"Lu 5d": 57, "Cd 4d": 2, "the rest": 41}, "states_at_the_fermi_level_per_eV_per_atom_of_its_element": {"Lu 5d": 0.87, "Lu 4f": 0.001, "Cd 4d": 0.009}}, "structure": {"cell": {"a": 7.135, "b": 10.553, "c": 4.77}, "sites": [["Lu", "4c", 0, 0.1291, 0.25], ["Cd", "4c", 0, 0.6782, 0.25], ["Cd", "8g", 0.2139, 0.4029, 0.25]], "relaxed_in": "r²SCAN", "starting_structure": "a measured one from the Crystallography Open Database"}, "ground_state": {"method": "r²SCAN", "program": "our DFT code", "energy_above_hull_meV_per_atom": 0, "magnetic_order": "none"}, "notes_on_the_results": {"notes": ["Within 1.5 eV of the Fermi level the density of states, per eV and atom and averaged over about 0.1 eV, is highest (0.61) at −0.80 eV. Within 1.5 eV of the Fermi level it is lowest (0.36) at +0.10 eV.", "The rest of the states lies in shells that aren't named, such as most elements' outer s, or in no orbital, as between the atoms. At the Fermi level it is so large that the named shells are a poor description. Most metals' empty p shells aren't projected on, so their neighbours' counts and shares take in part of that weight.", "The remaining notes are on the crystal's structure and ground state.", "Learned potentials relaxed some other structures of this formula and put them higher, and DFT didn't calculate them, so one may still be lower."]}, "run_times": {"this_property": ["Our DFT code, r²SCAN single point with density of states (8 atoms, 288 k-points, 1,694-point k-mesh for the density of states): 28 s on 16 vCPUs (AMD EPYC)."]}}